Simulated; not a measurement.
{"formula": "Pt3Cu2Zn4", "space_group": "C2/m", "property": "relaxed structure and formation energy", "method": {"name": "r²SCAN", "program": "our DFT code", "known_error": "On alloys and other crystals with few anions or none in our tests, it missed measured formation enthalpies by 0.05 eV per atom and volumes by 1.5% on average. Its competing phases and elements may have used any of our builds. Put on one zero, their energies agreed within 0.13 meV per atom in nine of ten, but about one magnetic run in fifty ended in another state."}, "notes": ["A learned potential took the relaxation's first steps, and DFT finished it. No distortion of lower symmetry was looked for, except any that an order of spins or orbitals brings, so the crystal may be unstable against one.", "The values with spin–orbit coupling rest on a further run, with no atom moved. All the others leave it out. In our tests on six compounds, our DFT code and VASP differed by 0.01 eV per atom on average in the coupling's effect on the formation energy.", "The hull is built from a list of measured and predicted phases of these elements, in the same method. Most of those were relaxed by a learned potential and then loosely by DFT, which in a few left the potential's cell as it was.", "In our tests the cohesive energies of 22 transition metals missed by 0.4 eV per atom on average, and a compound carries its elements' errors in proportion.", "The states at the Fermi level are averaged over about 0.1 eV.", "A label such as Pt1 counts that element's sites, in the structure's order.", "The formation energy is relative to fcc Pt, fcc Cu and hcp Zn.", "Our list of phases has no other structure of this formula, so none was compared."], "values": {"formation_energy_eV_per_atom": -0.402, "energy_above_hull_meV_per_atom": 61, "cohesive_energy_eV_per_atom": 3.81, "band_gap_eV": 0.0, "states_at_fermi_level_per_eV_per_atom": 0.29, "unenhanced_sommerfeld_coefficient_mJ_per_K2_per_mol_of_atoms": 0.68, "density_g_per_cm3": 13.11, "volume_Å3_per_atom": 13.7, "magnetic_order": "none", "formation_energy_with_spin_orbit_eV_per_atom": -0.381, "band_gap_with_spin_orbit_eV": 0.0, "states_at_fermi_level_with_spin_orbit_per_eV_per_atom": 0.3, "dimensions_of_bonding": 3, "is_polar": false, "nearest_neighbours_Å": {"Pt–Zn": 2.54, "Cu–Zn": 2.61}, "neighbours": {"Pt1": "8 Zn (4 at 2.64, 2 at 2.67 and 2 at 2.68 Å) and 4 Cu at 2.71 Å [cuboctahedron]", "Pt2": "6 Zn at 2.54 to 2.80 Å, 3 Cu (2 at 2.66 and 1 at 2.87 Å) and 3 Pt (1 at 2.76 and 2 at 2.82 Å) [cuboctahedron]", "Cu": "7 Zn at 2.61 to 2.76 Å and 5 Pt (2 at 2.66, 2 at 2.71 and 1 at 2.87 Å) [cuboctahedron]", "Zn1": "6 Pt at 2.58 to 2.80 Å, 3 Cu (2 at 2.63 and 1 at 2.76 Å) and 3 Zn (1 at 2.66 and 2 at 2.79 Å) [cuboctahedron]", "Zn2": "4 Pt (1 at 2.54, 2 at 2.64 and 1 at 2.67 Å), 4 Cu (1 at 2.61, 1 at 2.65 and 2 at 2.68 Å) and 4 Zn (2 at 2.70 and 2 at 2.79 Å) [cuboctahedron]"}, "shortest_distances_of_other_pairs_Å": {"Cu–Cu": 3.82}, "lowest_mixture_of_other_formulas": [{"formula": "PtCuZn2", "space_group": "I4/mmm", "share_of_atoms": 0.444, "formation_energy_eV_per_atom": -0.401, "structure_is_from": "Alexandria"}, {"formula": "PtZn", "space_group": "P4/mmm", "share_of_atoms": 0.333, "formation_energy_eV_per_atom": -0.632, "structure_is_from": "the Materials Project"}, {"formula": "PtCu2Zn", "space_group": "P4/mmm", "share_of_atoms": 0.222, "formation_energy_eV_per_atom": -0.333, "structure_is_by_analogy": true}], "energy_above_that_mixture_meV_per_atom": 61}, "structure": {"cell": {"a": 8.304, "b": 3.844, "c": 8.018, "beta": 105.49}, "sites": [["Pt", "2a", 0, 0, 0], ["Pt", "4i", 0.3304, 0, 0.422], ["Cu", "4i", 0.3361, 0, 0.7814], ["Zn", "4i", 0.0081, 0, 0.3368], ["Zn", "4i", 0.334, 0, 0.1063]], "relaxed_in": "r²SCAN", "before_relaxation": {"source": "a calculated one from the Alexandria database", "space_group": "C2/m", "cell": {"a": 8.407, "b": 3.937, "c": 8.036, "beta": 105.79}, "sites": [["Pt", "2a", 0, 0, 0], ["Pt", "4i", 0.3298, 0, 0.4236], ["Cu", "4i", 0.3356, 0, 0.7799], ["Zn", "4i", 0.0067, 0, 0.3373], ["Zn", "4i", 0.3345, 0, 0.1055]]}}, "notes_on_the_results": {"notes": ["No lower state came from starting with parallel spins."]}, "run_times": {"relaxation_and_ground_state": ["The learned potential PET-MAD, first guess at the structure, which DFT may not use (9 atoms): 11 s on 4 vCPUs (AMD EPYC).", "Our DFT code, r²SCAN single point, 2 runs (9 atoms): 11 s (288 k-points, light settings) and 15 s (72 k-points, spin-polarised) on 4 vCPUs (AMD EPYC).", "Our DFT code, r²SCAN single point, 3 runs (9 atoms): from 10 s (288 k-points, spin-polarised, light settings) to 15 s (768 k-points) on 16 vCPUs (AMD EPYC), summing to 36 s.", "Our DFT code, r²SCAN relaxation, 2 runs (9 atoms): 14 s (300 k-points, 6 steps) and 19 s (768 k-points, 4 steps) on 16 vCPUs (AMD EPYC).", "Our DFT code, r²SCAN single point with band energies (9 atoms, 384 k-points, bands at 533 k-points): 15 s on 16 vCPUs (AMD EPYC).", "Our DFT code, r²SCAN single point with density of states (9 atoms, 192 k-points, 1,536-point k-mesh for the density of states): 10 s on 16 vCPUs (AMD EPYC).", "Our DFT code, r²SCAN+SOC single point with density of states (9 atoms, 192 k-points, 1,536-point k-mesh for the density of states): 41 s on 16 vCPUs (AMD EPYC).", "Together these used 38 vCPU-minutes."]}}